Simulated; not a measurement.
{"what": "One O atom of 5 eV hits bare W(110), along the normal, as an ion from a plasma would", "aimed_at": "point 1 of an evenly scattered sequence", "series": "Other records change one of the energy, the projectile, the angle, the aim and the surface.", "method": "Born–Oppenheimer dynamics on r²SCAN forces from plane-wave PAW DFT in VASP, at a cutoff of 400 eV, with the PAW files W_sv_GW and O_GW_new, the Γ point, Gaussian smearing of 0.2 eV and no dipole correction. Our script moved the atoms by velocity Verlet, with a varying time step. The slab was relaxed in r²SCAN, to forces of 0.03 eV/Å, and starts at rest, with no thermal or zero-point motion. The O arrives as a neutral atom with 5 eV far from the surface, and stands for an ion that has been neutralised on its way in. It starts 1.0 Å beyond a bond's length, without spin, which the metal would soon quench, and at the speed that gives the total energy of the spin-polarised atom far away. The atoms at the slab's back are on weak springs, with friction and a mass of at least 16 daltons, so that they take up the shock as a deep solid would. Atoms over 5.4 Å to the side of the first contact have a weaker friction, which takes up what would have spread sideways, unless the projectile has touched them or they're off their sites. Spin-polarised states are tried as atoms come loose, but only for H and for those with two or more unpaired electrons when free, and not always for fast ones, which can be taken out from 1 Å beyond a bond's length. If a trial's state is lower, and the atom or group that gains the moment is loose, that gets the difference back as motion, having been pulled back by too high a state. Otherwise the difference is lost. Whatever comes clear of the slab is taken out of the cell, and its energy is corrected for the rest of its way by calculating it and the slab apart. The run ends 60 fs after the last atom had 1 eV or was on its way out, or at a limit of time or steps. It goes on for up to 510 fs after the hardest collision while a halogen, or a projectile heavier than He, is driven in and most of the energy is potential, since it may then rebound. If a bond has changed, an atom other than H is over 2 Å from its place, or the slab has gained or lost an atom, it's then relaxed with its back held, which is a sudden quench. Any fall to another spin state that VASP made by itself, between trials, counts in the total's error.", "surface": "The slab was cut from the bulk crystal, with 5 atomic layers. The lowest 2 are held at the bulk's places. For this impact it was repeated sideways, to 2.17 times the area. The cell is W₁₃₀, over 184 Å², and 8.9 Å thick. Here only 26 atoms count as its back, and the rest are free.", "known_errors": "This is one trajectory, and no yield or mean. The first collision changes smoothly with the aim and the energy, but what leaves and what damage stays can change wholly with a shift of a few tenths of an Å, as a real surface's vibrations would bring. The surface is undamaged, where one under a plasma is soon disordered. The electrons stay in their ground state, so an ion's neutralisation energy and any heating of the electrons are left out. The usual cells' sizes and frictions were tested with the learned potential NEP89 and a ZBL repulsion, on 780 impacts of Ar at 25 to 75 eV on 13 surfaces, against cells of about 800 to 1,500 atoms, which for the amorphous ones were wider but no deeper. The projectile's fate was the same in 97%, and the energy that it kept differed by a mean 0.4% of the impact's. Where either cell lost an atom off its top, both lost as many in about 70%. The counts of broken bonds differed by 28% of their mean. This sort of impact hasn't been checked against measurements.", "doubts": ["Some of these results are doubtful; see the notes after them."], "depths": "Depths count down from the host's top, which is the highest atom of its own elements in the slab at rest, outside any loose molecule, and are negative above that. Bonds are judged by distance.", "first_atoms_near_the_line_of_flight_in_r²SCAN": [{"atom": "W", "depth_Å": 0.0, "off_the_line_by_Å": 0.87, "bonded_to": "10 W", "its_shortest_bond_Å": 2.67, "Bader_charge_e": -0.06}, {"atom": "W", "depth_Å": 2.15, "off_the_line_by_Å": 0.84, "bonded_to": "14 W", "its_shortest_bond_Å": 2.67, "Bader_charge_e": 0.05}, {"atom": "W", "depth_Å": 4.4, "off_the_line_by_Å": 0.87, "bonded_to": "14 W", "its_shortest_bond_Å": 2.74, "Bader_charge_e": 0.01}, {"atom": "W", "depth_Å": 6.64, "off_the_line_by_Å": 0.84, "bonded_to": "14 W", "its_shortest_bond_Å": 2.67, "Bader_charge_e": 0.05}], "the_hardest_collision": {"about": "The step with the greatest force on the projectile, before anything had left. Its potential energy counts from the slab at rest and the projectile far away, and is a single point in each method on r²SCAN's structures. ", "fs": 23.5, "depth_Å": -1.07, "nearest_atom": "W", "distance_Å": 1.39, "r²SCAN_force_eV_per_Å": 45.6, "the_projectile's_kinetic_energy_eV": 3.6, "potential_energy_eV": {"r²SCAN": 1.12, "r²SCAN+rVV10": 1.02, "PBEsol": 0.47, "RPBE": 1.83}, "the_methods'_spread": "1.36 eV, which is 27% of the impact's energy"}, "starting_structure": {"about": "36 atoms at and beneath the first contact, relaxed in r²SCAN. All places are in Cartesian Å, with x and y from the aim, and z from the host's top. The line of flight crosses x = y = 0 at z = 2.00.", "cell": [[8.579, -10.784, 0.0], [13.821, 4.044, 0.0], [0.0, 0.0, 22.9]], "atoms": ["W -0.59 -0.64 0.00", "W -0.11 2.05 0.00", "W 2.27 0.71 0.00", "W 1.80 -1.99 0.00", "W -2.97 0.70 0.00", "W -1.06 -3.34 0.00", "W -3.45 -1.99 0.00", "W -2.49 3.40 0.00", "W 2.75 3.40 0.00", "W 4.66 -0.64 0.00", "W 0.37 4.75 0.00", "W 1.32 -4.69 0.00", "W 4.18 -3.34 0.00", "W 5.13 2.05 0.00", "W -5.35 2.05 0.00", "W -5.83 -0.64 0.00", "W 0.84 0.03 -2.15", "W -1.54 1.38 -2.15", "W -2.02 -1.32 -2.15", "W 0.37 -2.67 -2.15", "W 1.32 2.73 -2.15", "W 3.23 -1.32 -2.15", "W 3.70 1.38 -2.15", "W -1.06 4.07 -2.15", "W -4.40 0.03 -2.15", "W -2.49 -4.01 -2.15", "W -3.92 2.73 -2.15", "W 2.75 -4.01 -2.15", "W -0.11 -5.36 -2.15", "W -0.59 -0.64 -4.40", "W -0.11 2.05 -4.40", "W 2.27 0.70 -4.40", "W 1.80 -1.99 -4.40", "W -2.97 0.70 -4.40", "W -1.06 -3.34 -4.40", "W -3.45 -1.99 -4.40"]}, "notes_on_the_results": {"doubts": ["At its start the potential energy was already 0.44 eV (9% of the impact's energy) above that of the slab and the projectile apart, as it lacked its spin."]}, "run_times": ["r²SCAN relaxation in VASP, 2 runs (130 atoms): 6,508 to 8,967 s each on 32 vCPUs (AMD EPYC).", "single points of a free atom or molecule in VASP, in several spin states (r²SCAN) (1 atoms): 85 s on 16 vCPUs (AMD EPYC).", "a leg of a r²SCAN trajectory in VASP, 5 runs (131 atoms): 11,915 to 17,513 s each on 32 vCPUs (AMD EPYC).", "single points in VASP (r²SCAN, r²SCAN+rVV10, PBEsol, RPBE), 2 runs (130 to 131 atoms): 1,585 to 2,345 s each on 32 vCPUs (AMD EPYC, Intel Xeon).", "single points of a free atom or molecule in VASP, in several spin states (r²SCAN, r²SCAN+rVV10, PBEsol, RPBE) (1 atoms): 234 s on 16 vCPUs (AMD EPYC).", "r²SCAN single point in VASP, with Bader's charges by critic2 (130 atoms): 938 s on 32 vCPUs (AMD EPYC)."]}